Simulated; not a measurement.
{"formula": "CoAu2F8", "space_group": "P2_1/c", "property": "refractive index and optical absorption", "method": {"name": "r²SCAN+U by independent particles, moved to HSE06's gap, without excitons, local fields, phonons or spin–orbit coupling", "program": "dft", "known_error": "We have no test on magnets, and in our tests on 54 other crystals with direct gaps over 1.2 eV, it missed the refractive index measured below the gap by 3% on average."}, "notes": ["In a magnet one shift for all transitions is crude, and those within an ion's own shell, which colour many such crystals, are missing. If p, d or f levels of Au form a band edge, spin–orbit coupling mixes them, which can brighten a weak or forbidden transition, though not one that parity forbids, and can shrink the spread between polarisations.", "The onsets share the error of HSE06's gap. In our tests on 44 magnetic insulators of 3d metals, HSE06 missed the measured gap, mostly an edge of absorption, by 0.7 eV on average, and was usually too wide.", "Coordinates of k are in the reciprocal axes of the conventional cell.", "The remaining notes are on the crystal's structure and ground state.", "In our tests on five chlorides and bromides, the gap in r²SCAN with a U was up to 1.5 eV too narrow. We have tested no fluoride, whose gap may be several eV too narrow.", "r²SCAN+U can choose the wrong magnetic order, or give one to a crystal that really has none."], "values": {"refractive_index_at_long_wavelengths": 1.78, "electronic_permittivity": 3.17, "refractive_index_at_589_nm": 1.85, "refractive_index_at_589_nm_by_polarisation": {"along b": 1.63, "at 43° from a": 1.92, "at 23° from c": 1.97}, "birefringence_at_long_wavelengths": 0.294, "birefringence_at_589_nm": 0.346, "abbe_number": 12, "onset_of_direct_absorption_at_1_per_μm_eV": 2.9, "onset_above_band_gap_eV": 0.0, "onset_of_direct_absorption_at_10_per_μm_eV": 3.36, "direct_absorption_at_589_nm_per_μm": 0, "efficiency_of_an_ideal_solar_cell_0.5_μm_thick_by_direct_absorption_percent": 5.7}, "structure": {"cell": {"a": 5.547, "b": 5.492, "c": 10.781, "beta": 110.3}, "sites": [["Co", "2a", 0, 0, 0], ["Au", "4e", 0.368, 0.2063, 0.3384], ["F", "4e", 0.0664, 0.1032, 0.1919], ["F", "4e", 0.1663, 0.2049, 0.4568], ["F", "4e", 0.3282, 0.692, 0.516], ["F", "4e", 0.4353, 0.701, 0.2757]], "relaxed_in": "r²SCAN+U (U = 2.3 eV on Co)", "starting_structure": "a guess, made by putting other elements into another crystal's structure, and relaxing or resizing it with learned potentials"}, "ground_state": {"method": "r²SCAN+U", "program": "dft", "energy_above_hull_meV_per_atom": 0, "magnetic_order": "antiferromagnetic"}, "notes_on_the_results": {"notes": ["Every transition is moved up by 0.96 eV, which makes the least direct gap 2.90 eV, as in HSE06. That is also its band gap, to within 0.02 eV.", "The transition across r²SCAN+U's least direct gap, at the zone-boundary point k = (0.5, 0.5, 0), is weak: its Kane energy 2|p|²/m is 0.07 eV, as a mean over polarisations. That is summed over the 2 transitions within about 0.03 eV of the lowest. No transition at that point up to 3.0 eV higher has a mean Kane energy of 1 eV.", "Some polarisation reaches 1 per μm at 2.90 eV, and at 3.02 eV all of them do, a spread of 0.12 eV. The first polarisation lies at 6° from c and the last nearly perpendicular to the bc plane, 87° apart.", "Up to 10 eV, the mean ε₂, smoothed by 0.1 eV, has peaks of 1.1 at 3.4 eV, 1.3 at 5.0 eV and 3.8 at 7.5 eV.", "Sunlight (AM1.5G) offers 2.5 mA/cm² above the band gap of 2.89 eV, of which a film 500 nm thick on a mirror, with no reflection at its front, absorbs 2.4. With only the radiative loss of a perfect absorber with that gap, a film's efficiency would be 5.7%."]}, "run_times": {"this_property": ["HSE06 single point with band energies (22 atoms, 24 k-points, bands at 5 k-points, spin-polarised): 1.9 min on 16 vCPUs (AMD EPYC).", "r²SCAN+U single point with independent-particle optics (22 atoms, 140 k-points, 70-point k-mesh for the optics, 188 bands, k·p interpolation between the k-points, spin-polarised): 95 s on 16 vCPUs (AMD EPYC).", "r²SCAN+U single point with independent-particle optics (22 atoms, 140 k-points, 1 k-point for the optics, 42 empty bands, spin-polarised): 1.8 min on 16 vCPUs (AMD EPYC).", "Together these used 84 vCPU-minutes."]}}